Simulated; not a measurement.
{"formula": "InPO4", "space_group": "Cmcm", "property": "orbital make-up of the electronic states", "method": {"name": "r²SCAN, with Löwdin's projections of the states", "program": "our DFT code", "known_error": "In our tests on 61 crystals, our DFT code and VASP agreed within 0.05 eV on a centre and 1 point on a share nine times in ten, but another choice of orbitals often changes a share by 10 to 60% of itself, and typically moves a centre by 0.1 eV, or by 0.3 for an early metal's d and 0.7 for a metal's p."}, "notes": ["Our DFT code projects the states on free atoms' orbitals, made orthogonal by Löwdin's method, and our own script averages over energy, so counts and shares are approximate.", "A shell's centre is the mean energy of the middle 80% of its filled states, over all its element's atoms, and its marks are the means around their 10% and 90% points. Its count includes its share of the bonds, so a formally empty shell has one too.", "What a shell has below the lowest energy that is counted, as in the 2s bands of N, O and F, is left out, so its count can be short.", "Energies are from the valence-band top, and states are counted down to −12 eV, or −17 for In 5s. A shell may have gaps between its marks, so its centre is a mean and needn't be a level. Weight in a distant band can pull a mark far out, and the centre too.", "The shares of the highest filled and the lowest empty state are means over any states that are degenerate with them. Those within 0.3 eV can differ, since a flatter band nearby can outweigh that state.", "The rest of the states lies in shells that aren't named, such as most elements' outer s, or in no orbital, as between the atoms.", "These states are calculated without spin–orbit coupling, which would split In 5p.", "The remaining notes are on the crystal's structure and ground state.", "A crystal with this formula and space group has been made, but this one began from another, predicted structure, and needn't have the same arrangement of atoms.", "The gap in r²SCAN is typically 20 to 30% too narrow, by our tests."], "values": {"filled_shells": {"In 5s": {"electrons_per_atom": 0.5, "centre_eV": -6.1, "lower_mark_eV": -8.4, "upper_mark_eV": -2.5}, "In 5p": {"electrons_per_atom": 0.7, "centre_eV": -4.43, "lower_mark_eV": -7.5, "upper_mark_eV": -1.9}, "P 3p": {"electrons_per_atom": 1.0, "centre_eV": -4.82, "lower_mark_eV": -6.5, "upper_mark_eV": -2.6}, "O 2p": {"electrons_per_atom": 5.0, "centre_eV": -2.59, "lower_mark_eV": -6.3, "upper_mark_eV": -0.4}}, "shares_within_0.3_eV_of_the_valence_band_top_percent": {"O 2p": 99, "the rest": 1}, "shares_within_0.3_eV_of_the_conduction_band_bottom_percent": {"In 5s": 57, "In 5p": 7, "O 2p": 7, "the rest": 29}, "shares_of_the_highest_filled_state_percent": {"O 2p": 99, "the rest": 1}, "shares_of_the_lowest_empty_state_percent": {"In 5s": 60, "In 5p": 5, "O 2p": 4, "the rest": 31}}, "structure": {"cell": {"a": 6.588, "b": 6.949, "c": 6.412}, "sites": [["In", "4c", 0, 0.0984, 0.25], ["P", "4c", 0, 0.6687, 0.25], ["O", "8f", 0, 0.1879, 0.5637], ["O", "8g", 0.1869, 0.5407, 0.25]], "relaxed_in": "r²SCAN", "starting_structure": "a calculated one from the Alexandria database"}, "ground_state": {"method": "r²SCAN", "program": "our DFT code", "energy_above_hull_meV_per_atom": 53, "magnetic_order": "none"}, "notes_on_the_results": {"notes": ["The remaining notes are on the crystal's structure and ground state.", "The crystal lies 53 meV per atom above another structure of this formula, a measured one (COD 2310636) in space group Cmcm too but with its atoms arranged differently."]}, "run_times": {"this_property": ["Our DFT code, r²SCAN single point with density of states (12 atoms, 144 k-points, 1,296-point k-mesh for the density of states): 13 s on 16 vCPUs (AMD EPYC)."]}}